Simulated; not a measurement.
{"formula": "CrAs2", "space_group": "C2/m", "property": "phonon-limited electrical resistivity", "method": {"name": "An attempt at harmonic phonons and their coupling to each spin's electrons by linear response in PBEsol, without spin–orbit coupling", "program": "dft", "known_error": "It leaves out magnons and disorder of the spins, and in our tests it gave 0.24 to 0.79 times the measured resistivities of seven magnets that are ordered at 300 K, and Fe's current a polarisation of 21%, against 77% measured in a film (arXiv:2412.20531)."}, "notes": ["It's in PBEsol since we don't run r²SCAN's linear response on magnets.", "The remaining notes are on the crystal's structure and ground state.", "A real form can lie above another if it is made at high pressure or temperature. DFT can also misrank two forms, as r²SCAN puts rutile above anatase, and hcp Co above bcc.", "r²SCAN puts the magnetic metals Cr, Fe and Co too low in energy beside many of their compounds, so one that has been made can seem unstable, most of all where that element is among its competing phases.", "r²SCAN can give a metal moments that are too large, or that the real one lacks, and can choose the wrong order."], "caution": "The crystal's structure or ground state is in some doubt; see the notes after the results.", "structure": {"cell": {"a": 8.974, "b": 3.434, "c": 7.483, "beta": 120.58}, "sites": [["Cr", "4i", 0.1598, 0, 0.2034], ["As", "4i", 0.1483, 0, 0.5363], ["As", "4i", 0.4045, 0, 0.0948]], "relaxed_in": "r²SCAN", "starting_structure": "a calculated one from the Materials Project"}, "values": {"resistivity_300K_microohm_cm": null}, "ground_state": {"method": "r²SCAN", "program": "dft", "energy_above_hull_meV_per_atom": 184, "magnetic_order": "antiferromagnetic"}, "notes_on_the_results": {"notes": ["No value is given. PBEsol loses its moments, so the response would be of another state than the ground state's. Either state may be the real one.", "The remaining notes are on the crystal's structure and ground state.", "The crystal lies 184 meV per atom above another structure of this formula, one built by analogy with a form of CrSb₂, in space group Pnnm."]}, "run_times": {"this_property": ["PBEsol single point (12 atoms, 60 k-points, spin-polarised): 17 s on 4 vCPUs (Intel Xeon).", "PBEsol single point, 2 runs (12 atoms, 540 k-points): 12 s and 15 s (spin-polarised) on 16 vCPUs.", "PBEsol relaxation, 2 runs (12 atoms): 8 s (240 k-points, 3 steps) and 24 s (225 k-points, spin-polarised, 9 steps) on 16 vCPUs.", "Together these used 17 vCPU-minutes."]}}